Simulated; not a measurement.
{"formula": "C6H4O2NCl", "space_group": "P-1", "property": "orbital make-up of the electronic states", "method": {"name": "r²SCAN+rVV10, with Löwdin's projections of the states", "program": "our DFT code", "known_error": "In our tests on 61 crystals, our DFT code and VASP agreed within 0.05 eV on a centre and 1 point on a share nine times in ten, but another choice of orbitals often changes a share by 10 to 60% of itself, and typically moves a centre by 0.1 eV, or by 0.3 for an early metal's d and 0.7 for a metal's p."}, "notes": ["Our DFT code projects the states on free atoms' orbitals, made orthogonal by Löwdin's method, and our own script averages over energy, so counts and shares are approximate.", "A shell's centre is the mean energy of the middle 80% of its filled states, over all its element's atoms, and its marks are the means around their 10% and 90% points. Its count includes its share of the bonds, so a formally empty shell has one too.", "Energies are from the valence-band top, and states are counted down to −12 eV. A shell may have gaps between its marks, so its centre is a mean and needn't be a level. Weight in a distant band can pull a mark far out, and the centre too.", "The shares of the highest filled and the lowest empty state are means over any states that are degenerate with them. Those within 0.3 eV can differ, since a flatter band nearby can outweigh that state.", "The rest of the states lies in shells that aren't named, such as most elements' outer s, or in no orbital, as between the atoms.", "The remaining notes are on the crystal's structure and ground state.", "In a crystal of molecules, the gap in r²SCAN+rVV10 was typically 35 to 45% narrower than by G₀W₀ in our tests."], "caution": "Some of these results are doubtful; see the notes after them.", "structure": {"cell": {"a": 6.974, "b": 7.185, "c": 7.446, "alpha": 63.57, "beta": 69.61, "gamma": 65.04}, "sites": [["C", "2i", 0.2042, 0.2732, 0.3389], ["C", "2i", 0.2064, 0.2335, 0.5379], ["C", "2i", 0.2412, 0.0211, 0.6825], ["C", "2i", 0.2438, 0.9835, 0.897], ["C", "2i", 0.2697, 0.9069, 0.4128], ["C", "2i", 0.2726, 0.8548, 0.616], ["H", "2i", 0.1805, 0.4365, 0.2236], ["H", "2i", 0.1849, 0.366, 0.5831], ["H", "2i", 0.2518, 0.1315, 0.0587], ["H", "2i", 0.2963, 0.7809, 0.356], ["O", "2i", 0.2258, 0.818, 0.042], ["O", "2i", 0.2659, 0.1508, 0.9075], ["N", "2i", 0.2363, 0.1105, 0.2788], ["Cl", "2i", 0.3228, 0.5825, 0.7662]], "relaxed_in": "r²SCAN+rVV10", "starting_structure": "a measured one from the Crystallography Open Database"}, "values": {"filled_shells": {"C 2p": {"electrons_per_atom": 2.6, "centre_eV": -5.0, "lower_mark_eV": -9.9, "upper_mark_eV": -0.8}, "H 1s": {"electrons_per_atom": 0.6, "centre_eV": -5.85, "lower_mark_eV": -10.0, "upper_mark_eV": -2.9}, "O 2p": {"electrons_per_atom": 4.7, "centre_eV": -3.2, "lower_mark_eV": -7.6, "upper_mark_eV": -0.2}, "N 2p": {"electrons_per_atom": 3.5, "centre_eV": -3.89, "lower_mark_eV": -9.2, "upper_mark_eV": -0.9}, "Cl 3p": {"electrons_per_atom": 5.0, "centre_eV": -2.56, "lower_mark_eV": -6.0, "upper_mark_eV": -0.3}}, "shares_within_0.3_eV_of_the_valence_band_top_percent": {"O 2p": 47, "C 2p": 28, "Cl 3p": 19, "N 2p": 3, "H 1s": 1, "the rest": 2}, "shares_within_0.3_eV_of_the_conduction_band_bottom_percent": {"C 2p": 63, "N 2p": 19, "O 2p": 13, "Cl 3p": 1, "the rest": 4}, "shares_of_the_highest_filled_state_percent": {"O 2p": 48, "C 2p": 29, "Cl 3p": 17, "N 2p": 3, "H 1s": 1, "the rest": 2}, "shares_of_the_lowest_empty_state_percent": {"C 2p": 63, "N 2p": 17, "O 2p": 14, "Cl 3p": 1, "the rest": 4}}, "ground_state": {"method": "r²SCAN+rVV10", "program": "our DFT code", "energy_above_hull_meV_per_atom": 287, "magnetic_order": "none"}, "notes_on_the_results": {"notes": ["What a shell has below the lowest energy that is counted, as in the 2s bands of N, O and F, is left out, so its count can be short. That limit may run through a band here, so the marks and centres of H 1s may depend on it.", "The remaining notes are on the crystal's structure and ground state.", "Another structure of this formula, a measured one (COD 2205754) in space group Pna2_1, made of separate C₆H₄O₂NCl molecules whose atoms are bonded differently, lies 8 meV per atom below the crystal."]}, "run_times": {"this_property": ["Our DFT code, r²SCAN+rVV10 single point with density of states (28 atoms, 4×4×4 k-mesh, 9×9×9 k-mesh for the density of states): 84 s on 16 vCPUs (Intel Xeon)."]}}